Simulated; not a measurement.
{"material": "LaAl₀.₅Sc₀.₅O₃/K₀.₅Ag₀.₅TaO₃ on DyScO₃(001)", "family": "junctions of perovskite oxides", "design": {"substrate": "DyScO3", "face": "001", "first": "LaAl0.5Sc0.5O3", "second": "K0.5Ag0.5TaO3"}, "junction": "LaAl₀.₅Sc₀.₅O₃/K₀.₅Ag₀.₅TaO₃ on DyScO₃(001)", "structure": "perovskite", "substrate": "DyScO₃", "face": "(001)", "method": {"program": "dft", "version": "0.2.0 for most permittivities and relaxations of superlattices", "settings": "PAW at 520 eV. Each layer is relaxed in r²SCAN as a strained bulk crystal. Its band edges are those of a dielectric-dependent hybrid, which is PBE0 with its share of exact exchange set once to the inverse of the layer's electronic permittivity in r²SCAN. r²SCAN adds the shifts from a finer k-mesh and from spin–orbit coupling. The potentials at the atoms of an r²SCAN superlattice line up the two layers, whose middles are held while the interfaces relax, and the barriers are the mean of its two interfaces'."}, "check_against_measurements": {"summary": "The barrier for holes was compared with five measured junctions (Schafranek et al., 2011; Treske et al., 2015; Baniecki et al., 2017; Kim et al., 2019; Hoffmann et al., 2026), which are too few for a verdict. Two of the five are photoemission values that their authors think 0.3 and 0.4 eV too small, and two more junctions were left out since laboratories disagree. Its mean error was 0.58 eV in a value, more than the measured values' mean size of 0.34 eV, and 0.43 eV in a change between two junctions, which beats predicting no change (0.73 eV) only through one of the five. Two barriers calculated as 1.1 eV were measured as 0.16 and 0.30 eV, and one calculated as −0.54 eV as 0.15 eV. HSE06, which hadn't been chosen beforehand, did better on the same five, with 0.37 eV in a value and 0.16 eV in a change. The barrier for electrons did worse than predicting no change, with a mean error of 1.2 eV on six junctions, whose values were derived from valence offsets and gaps, or from tunnelling fits that their authors call underestimates (Kim et al., 2017 and 2019; Cho et al., 2021). Alloys and the gaps are unchecked.", "properties": {"barrier for holes": {"bar": "missed, with too few cases, an error in a change of 0.43 eV, against a bar of 0.35 and 0.73 for predicting no change, and an error in a value of 0.58 eV, against a bar of 0.17", "least_change_taken_as_resolved": "0.75 eV"}}, "failed": {"barrier for electrons": "an error in a change of 0.83 eV, against a bar of 0.13 and 0.27 for predicting no change"}}, "warnings": "An alloy is one small ordered cell, the interfaces are undoped, and the atoms don't vibrate. Whether a layer could be grown, or would relax its strain, separate or take another structure, is untested. Each bulk layer keeps a centre of inversion, so a ferroelectric is calculated unpolarised. The superlattice's free planes can polarise. In five junctions with a titanate, barring their moves in the plane changed the r²SCAN line-up by up to 0.05 eV. Relaxed in the DFT code's r²SCAN, eleven alloys' lattice constants lay from 0.1% below to 0.8% above the interpolated ones, so an alloy's strains can be out by that much. Two B cations in equal amounts are in rock-salt order, whose gap may be far from a random alloy's. The layers share an AO plane at one interface and a BO₂ plane at the other, and the barriers are the mean of the two. Those planes leave no charge even where the cations' valences differ, so any electron gas is left out.", "definitions": "The barrier for electrons is the second layer's conduction edge less the first's, and that for holes is the first's valence edge less the second's. Of the four methods, the last is the result, and the only one that the check against measurements speaks of. The substrate only sets the lattice in the plane. Strain is positive under tension, against a lattice that in an alloy is interpolated linearly between calculated ones.", "barriers_from_the_first_layer_into_the_second_eV": {"r²SCAN": {"electrons": -2.203, "holes": -0.064}, "HSE06": {"electrons": -2.265, "holes": -0.059}, "dielectric-dependent hybrid": {"electrons": -2.343, "holes": -0.247}, "that hybrid with spin–orbit coupling": {"electrons": -2.489, "holes": -0.281}}, "calculated_alignment": "straddling (type I)", "layers": [{"material": "LaAl₀.₅Sc₀.₅O₃", "is_an_ordered_model_of_an_alloy": true, "strains_along_the_cell_vectors_in_the_plane_percent": [0.34, 0.34], "principal_strains_in_the_plane_percent": [0.34, 0.34], "strain_along_the_growth_percent": -0.21, "mean_bonds_A": {"Al–O": 1.922, "Sc–O": 2.083}, "mean_B_O_B_angles_degrees": {"in the plane": 158.4, "across the plane": 155.8}, "electronic_permittivity_r2scan": 4.54, "share_of_exact_exchange": 0.22, "orbitals_of_the_edges_r2scan": {"valence": {"O 2p": 0.953, "La 5p": 0.021, "La 5d": 0.02}, "conduction": {"O 2p": 0.03, "Sc 3d": 0.364, "La 5d": 0.075, "La 4f": 0.527}}, "gap_eV": {"r²SCAN": 4.813, "HSE06": 5.876, "dielectric-dependent hybrid": 6.353, "that hybrid with spin–orbit coupling": 6.357}, "structure_before_relaxing_A": {"symbols": ["O", "O", "O", "O", "O", "O", "O", "O", "O", "O", "O", "O", "Al", "Sc", "Sc", "Al", "La", "La", "La", "La"], "cell": [[5.567, 0.0, 0.0], [0.0, 5.567, 0.0], [0.0, 0.0, 7.829922]], "positions": [[1.252575, 1.530925, -0.195749], [4.036075, 1.252575, 0.195749], [1.530925, 4.314425, -0.195749], [4.314425, 4.036075, 0.195749], [0.278348, 0.0, 1.957481], [2.505152, 2.7835, 1.957481], [1.252575, 1.530925, 4.110711], [4.036075, 1.252575, 3.719212], [1.530925, 4.314425, 4.110711], [4.314425, 4.036075, 3.719212], [-0.278348, 0.0, 5.872442], [3.061848, 2.7835, 5.872442], [0.0, 0.0, 0.0], [2.7835, 2.7835, 0.0], [0.0, 0.0, 3.914961], [2.7835, 2.7835, 3.914961], [2.7835, 0.0, 1.957481], [0.0, 2.7835, 1.957481], [2.7835, 0.0, 5.872442], [0.0, 2.7835, 5.872442]]}, "structure_after_relaxing_A": {"symbols": ["O", "O", "O", "O", "O", "O", "O", "O", "O", "O", "O", "O", "Al", "Sc", "Sc", "Al", "La", "La", "La", "La"], "cell": [[5.567, 0.0, 0.0], [0.0, 5.567, 0.0], [0.033161, 0.0, 7.82952]], "positions": [[1.213445, 1.491466, 7.518875], [4.0932, 1.189056, 0.307092], [1.506961, 4.377944, 7.522428], [4.386716, 4.075534, 0.310645], [0.420783, 0.068559, 1.873527], [2.379297, 2.852059, 2.041233], [1.326281, 1.594444, 4.221852], [3.980365, 1.292034, 3.604115], [1.619797, 4.274966, 4.225405], [4.273881, 3.972556, 3.607668], [5.179378, -0.068559, 5.955993], [3.220864, 2.714941, 5.788287], [-0.0, -0.0, 0.0], [2.7835, 2.7835, -0.0], [0.016581, -0.0, 3.91476], [2.800081, 2.7835, 3.91476], [2.825956, -0.130135, 1.963485], [-0.025876, 2.653365, 1.951274], [2.774205, 0.130135, 5.866034], [0.059037, 2.913635, 5.878245]]}}, {"material": "K₀.₅Ag₀.₅TaO₃", "is_an_ordered_model_of_an_alloy": true, "strains_along_the_cell_vectors_in_the_plane_percent": [-0.55, -0.55], "principal_strains_in_the_plane_percent": [-0.55, -0.55], "strain_along_the_growth_percent": 0.65, "mean_bonds_A": {"Ta–O": 1.98}, "mean_B_O_B_angles_degrees": {"in the plane": 172.6, "across the plane": 173.2}, "electronic_permittivity_r2scan": 5.32, "share_of_exact_exchange": 0.188, "orbitals_of_the_edges_r2scan": {"valence": {"O 2p": 0.492, "Ag 4d": 0.508}, "conduction": {"Ta 5d": 1.0}}, "gap_eV": {"r²SCAN": 2.547, "HSE06": 3.552, "dielectric-dependent hybrid": 3.762, "that hybrid with spin–orbit coupling": 3.587}, "structure_before_relaxing_A": {"symbols": ["O", "O", "O", "O", "O", "O", "O", "O", "O", "O", "O", "O", "Ta", "Ta", "Ta", "Ta", "K", "Ag", "K", "Ag"], "cell": [[5.567, 0.0, 0.0], [0.0, 5.567, 0.0], [0.0, 0.0, 7.943422]], "positions": [[1.252575, 1.530925, -0.19858], [4.036075, 1.252575, 0.19858], [1.530925, 4.314425, -0.19858], [4.314425, 4.036075, 0.19858], [0.278358, 0.0, 1.985856], [2.505142, 2.7835, 1.985856], [1.252575, 1.530925, 4.170291], [4.036075, 1.252575, 3.773131], [1.530925, 4.314425, 4.170291], [4.314425, 4.036075, 3.773131], [-0.278358, 0.0, 5.957567], [3.061858, 2.7835, 5.957567], [0.0, 0.0, 0.0], [2.7835, 2.7835, 0.0], [0.0, 0.0, 3.971711], [2.7835, 2.7835, 3.971711], [2.7835, 0.0, 1.985856], [0.0, 2.7835, 1.985856], [2.7835, 0.0, 5.957567], [0.0, 2.7835, 5.957567]]}, "structure_after_relaxing_A": {"symbols": ["O", "O", "O", "O", "O", "O", "O", "O", "O", "O", "O", "O", "Ta", "Ta", "Ta", "Ta", "K", "Ag", "K", "Ag"], "cell": [[5.567, 0.0, 0.0], [0.0, 5.567, 0.0], [0.0, 0.0, 7.968323]], "positions": [[1.32381, 1.459682, 7.84765], [4.103613, 1.320099, 0.001509], [1.463387, 4.246901, 7.966814], [4.24319, 4.107318, 0.120672], [0.065264, 0.09763, 1.992081], [2.683281, 2.719729, 1.992081], [1.32381, 1.459682, 4.104833], [4.103613, 1.320099, 3.982652], [1.463387, 4.246901, 3.98567], [4.24319, 4.107318, 3.863489], [5.501736, -0.09763, 5.976242], [2.883719, 2.847271, 5.976242], [-0.0, 0.0, -0.0], [2.7835, 2.7835, -0.0], [-0.0, 0.0, 3.984161], [2.7835, 2.7835, 3.984161], [2.791262, -0.008533, 1.992081], [0.00559, 2.777223, 1.992081], [2.775738, 0.008533, 5.976242], [-0.00559, 2.789777, 5.976242]]}}], "superlattice": {"thicknesses_A": {"K₀.₅Ag₀.₅TaO₃": 21.9, "LaAl₀.₅Sc₀.₅O₃": 25.4}, "atoms_held": [1, 3, 6, 8, 11, 14, 17, 20, 23, 26, 29, 31, 34, 36, 39, 42, 45, 48, 51, 53, 56, 59, 63, 66, 70, 73, 76, 79, 82, 85, 89, 92, 95, 98, 102, 105, 108, 111, 115, 118], "structure_before_relaxing_A": {"symbols": ["O", "O", "O", "O", "O", "O", "O", "O", "O", "O", "O", "O", "O", "O", "O", "O", "O", "O", "O", "O", "O", "O", "O", "O", "O", "O", "O", "O", "O", "O", "O", "O", "O", "Ta", "Ta", "Ta", "Ta", "Ta", "Ta", "Ta", "Ta", "Ta", "Ta", "Ta", "K", "K", "K", "Ag", "Ag", "Ag", "K", "K", "Ag", "Ag", "Ag", "O", "O", "O", "O", "O", "O", "O", "O", "O", "O", "O", "O", "O", "O", "O", "O", "O", "O", "O", "O", "O", "O", "O", "O", "O", "O", "O", "O", "O", "O", "O", "O", "O", "O", "O", "O", "O", "O", "O", "Al", "Al", "Al", "Sc", "Sc", "Sc", "Sc", "Sc", "Sc", "Sc", "Al", "Al", "Al", "La", "La", "La", "La", "La", "La", "La", "La", "La", "La", "La", "La", "La"], "cell": [[5.567, 0.0, 0.0], [0.0, 5.567, 0.0], [0.107773, 0.0, 47.358828]], "positions": [[1.431583, 1.459682, 47.238155], [1.32381, 1.459682, 7.84765], [1.32381, 1.459682, 15.815973], [4.103613, 1.320099, 7.969832], [4.103613, 1.320099, 15.938155], [1.57116, 4.246901, 47.357319], [1.463387, 4.246901, 7.966814], [1.463387, 4.246901, 15.935137], [4.24319, 4.107318, 8.088995], [4.24319, 4.107318, 16.057318], [0.065264, 0.09763, 1.992081], [0.065264, 0.09763, 9.960404], [0.065264, 0.09763, 17.928727], [2.683281, 2.719729, 1.992081], [2.683281, 2.719729, 9.960404], [2.683281, 2.719729, 17.928727], [1.32381, 1.459682, 4.104833], [1.32381, 1.459682, 12.073156], [1.32381, 1.459682, 20.041479], [4.103613, 1.320099, 3.982652], [4.103613, 1.320099, 11.950975], [4.103613, 1.320099, 19.919298], [1.463387, 4.246901, 3.98567], [1.463387, 4.246901, 11.953993], [1.463387, 4.246901, 19.922316], [4.24319, 4.107318, 3.863489], [4.24319, 4.107318, 11.831812], [4.24319, 4.107318, 19.800135], [5.501736, 5.46937, 5.976242], [5.501736, 5.46937, 13.944565], [2.883719, 2.847271, 5.976242], [2.883719, 2.847271, 13.944565], [2.883719, 2.847271, 21.912888], [-0.0, -0.0, 0.0], [5.567, -0.0, 7.968323], [5.567, -0.0, 15.936646], [2.7835, 2.7835, 7.968323], [2.7835, 2.7835, 15.936646], [5.567, -0.0, 3.984161], [5.567, -0.0, 11.952484], [5.567, -0.0, 19.920807], [2.7835, 2.7835, 3.984161], [2.7835, 2.7835, 11.952484], [2.7835, 2.7835, 19.920807], [2.791262, 5.558467, 1.992081], [2.791262, 5.558467, 9.960404], [2.791262, 5.558467, 17.928727], [0.00559, 2.777223, 1.992081], [5.57259, 2.777223, 9.960404], [5.57259, 2.777223, 17.928727], [2.775738, 0.008533, 5.976242], [2.775738, 0.008533, 13.944565], [5.56141, 2.789777, 5.976242], [5.56141, 2.789777, 13.944565], [5.56141, 2.789777, 21.912888], [1.188574, 1.491466, 23.559623], [1.221735, 1.491466, 31.389143], [1.254896, 1.491466, 39.218663], [4.10149, 1.189056, 24.17736], [4.134651, 1.189056, 32.00688], [4.167812, 1.189056, 39.8364], [4.0932, 1.189056, 0.307092], [1.48209, 4.377944, 23.563176], [1.515251, 4.377944, 31.392696], [1.548412, 4.377944, 39.222216], [4.395006, 4.075534, 24.180913], [4.428167, 4.075534, 32.010433], [4.461328, 4.075534, 39.839953], [4.386716, 4.075534, 0.310645], [0.429073, 0.068559, 25.743795], [0.462234, 0.068559, 33.573315], [0.495395, 0.068559, 41.402835], [2.387587, 2.852059, 25.911501], [2.420748, 2.852059, 33.741021], [2.453909, 2.852059, 41.570541], [1.334571, 1.594444, 28.09212], [1.367732, 1.594444, 35.92164], [1.400893, 1.594444, 43.75116], [3.988655, 1.292034, 27.474383], [4.021816, 1.292034, 35.303903], [4.054977, 1.292034, 43.133423], [1.628087, 4.274966, 28.095673], [1.661248, 4.274966, 35.925193], [1.694409, 4.274966, 43.754713], [4.282171, 3.972556, 27.477936], [4.315332, 3.972556, 35.307456], [4.348493, 3.972556, 43.136976], [5.154507, 5.498441, 21.996741], [5.187668, 5.498441, 29.826261], [5.220829, 5.498441, 37.655781], [5.25399, 5.498441, 45.485301], [3.229154, 2.714941, 29.658555], [3.262315, 2.714941, 37.488075], [3.295476, 2.714941, 45.317595], [5.57529, 0.0, 23.870268], [5.608451, 0.0, 31.699788], [5.641612, 0.0, 39.529308], [2.79179, 2.7835, 23.870268], [2.824951, 2.7835, 31.699788], [2.858112, 2.7835, 39.529308], [2.7835, 2.7835, 0.0], [5.591871, 0.0, 27.785028], [5.625032, 0.0, 35.614548], [5.658193, 0.0, 43.444068], [2.808371, 2.7835, 27.785028], [2.841532, 2.7835, 35.614548], [2.874693, 2.7835, 43.444068], [2.834246, 5.436865, 25.833753], [2.867407, 5.436865, 33.663273], [2.900568, 5.436865, 41.492793], [5.549414, 2.653365, 25.821542], [5.582575, 2.653365, 33.651062], [5.615736, 2.653365, 41.480582], [2.749334, 0.130135, 21.906782], [2.782495, 0.130135, 29.736302], [2.815656, 0.130135, 37.565822], [2.848817, 0.130135, 45.395342], [5.634327, 2.913635, 29.748513], [0.100488, 2.913635, 37.578033], [0.133649, 2.913635, 45.407553]]}, "structure_after_relaxing_A": {"symbols": ["O", "O", "O", "O", "O", "O", "O", "O", "O", "O", "O", "O", "O", "O", "O", "O", "O", "O", "O", "O", "O", "O", "O", "O", "O", "O", "O", "O", "O", "O", "O", "O", "O", "Ta", "Ta", "Ta", "Ta", "Ta", "Ta", "Ta", "Ta", "Ta", "Ta", "Ta", "K", "K", "K", "Ag", "Ag", "Ag", "K", "K", "Ag", "Ag", "Ag", "O", "O", "O", "O", "O", "O", "O", "O", "O", "O", "O", "O", "O", "O", "O", "O", "O", "O", "O", "O", "O", "O", "O", "O", "O", "O", "O", "O", "O", "O", "O", "O", "O", "O", "O", "O", "O", "O", "O", "Al", "Al", "Al", "Sc", "Sc", "Sc", "Sc", "Sc", "Sc", "Sc", "Al", "Al", "Al", "La", "La", "La", "La", "La", "La", "La", "La", "La", "La", "La", "La", "La"], "cell": [[5.567, 0.0, 0.0], [0.0, 5.567, 0.0], [0.107773, 0.0, 47.358828]], "positions": [[1.328422, 1.460629, 46.914262], [1.32381, 1.459682, 7.84765], [1.318342, 1.463073, 15.770317], [4.103613, 1.320099, 7.969832], [4.098986, 1.322032, 15.95165], [1.64328, 4.373056, 46.981786], [1.463387, 4.246901, 7.966814], [1.459276, 4.247143, 15.931539], [4.24319, 4.107318, 8.088995], [4.235263, 4.111256, 16.083548], [0.170476, 0.167833, 2.004989], [0.065264, 0.09763, 9.960404], [0.119676, 0.15948, 17.936296], [2.494581, 2.709483, 2.073207], [2.683281, 2.719729, 9.960404], [2.588735, 2.686431, 17.92226], [1.280251, 1.491514, 4.225009], [1.32381, 1.459682, 12.073156], [1.33637, 1.4378, 20.203177], [4.081841, 1.306465, 3.957034], [4.103613, 1.320099, 11.950975], [3.995775, 1.144999, 19.939786], [1.480185, 4.297345, 4.046586], [1.463387, 4.246901, 11.953993], [1.623947, 4.340739, 20.042533], [4.259531, 4.104946, 3.821711], [4.24319, 4.107318, 11.831812], [4.394956, 3.953805, 19.606299], [5.460602, 5.451168, 5.991476], [5.501736, 5.46937, 13.944565], [2.91411, 2.8586, 5.997382], [2.883719, 2.847271, 13.944565], [3.113554, 2.92786, 21.80283], [-0.017142, -0.000849, 0.098197], [5.567, 0.0, 7.968323], [5.580272, -0.005926, 15.944442], [2.7835, 2.7835, 7.968323], [2.789162, 2.772142, 15.920413], [5.583517, -0.002975, 4.047897], [5.567, 0.0, 11.952484], [5.552636, -0.036371, 19.951706], [2.780333, 2.774005, 3.971399], [2.7835, 2.7835, 11.952484], [2.810045, 2.773296, 19.900133], [2.813978, 5.519544, 2.017195], [2.791262, 5.558467, 9.960404], [2.800229, 5.534012, 17.898072], [0.018246, 2.770619, 2.018188], [5.57259, 2.777223, 9.960404], [5.608212, 2.733232, 17.898632], [2.778127, 0.013061, 5.997906], [2.775738, 0.008533, 13.944565], [5.537687, 2.78849, 5.993627], [5.56141, 2.789777, 13.944565], [5.563493, 2.80407, 22.147731], [1.260851, 1.402435, 23.550709], [1.221735, 1.491466, 31.389143], [1.264354, 1.485825, 39.198263], [4.101054, 1.156855, 24.047303], [4.134651, 1.189056, 32.00688], [4.177769, 1.198569, 39.814218], [4.002443, 1.112945, -0.043861], [1.523204, 4.396317, 23.750302], [1.515251, 4.377944, 31.392696], [1.543265, 4.37101, 39.220119], [4.338872, 4.139998, 24.22117], [4.428167, 4.075534, 32.010433], [4.452499, 4.08603, 39.826792], [4.502532, 3.917793, 0.197343], [0.386093, 0.135924, 25.759415], [0.462234, 0.068559, 33.573315], [0.49547, 0.079322, 41.356652], [2.41585, 2.776294, 25.909266], [2.420748, 2.852059, 33.741021], [2.458634, 2.814188, 41.537404], [1.337671, 1.597565, 28.112924], [1.367732, 1.594444, 35.92164], [1.412902, 1.566583, 43.708166], [3.987121, 1.281758, 27.512526], [4.021816, 1.292034, 35.303903], [4.073229, 1.305639, 43.129963], [1.650832, 4.284343, 28.054157], [1.661248, 4.274966, 35.925193], [1.669679, 4.252299, 43.652046], [4.306823, 3.952513, 27.459819], [4.315332, 3.972556, 35.307456], [4.329256, 3.987733, 43.071002], [5.308571, 5.361179, 21.874539], [5.190977, 5.48735, 29.828651], [5.220829, 5.498441, 37.655781], [5.288937, 5.403001, 45.39045], [3.229177, 2.735343, 29.66227], [3.262315, 2.714941, 37.488075], [3.270421, 2.779694, 45.273968], [5.600421, -0.030113, 23.89095], [5.608451, 0.0, 31.699788], [5.641544, 0.004111, 39.504663], [2.781722, 2.768381, 23.875671], [2.824951, 2.7835, 31.699788], [2.860656, 2.78307, 39.511336], [2.787796, 2.786863, 0.049088], [5.590339, 0.008136, 27.786881], [5.625032, 0.0, 35.614548], [5.668845, -0.013417, 43.362505], [2.821084, 2.773333, 27.785066], [2.841532, 2.7835, 35.614548], [2.866594, 2.790105, 43.40574], [2.827706, 5.437813, 25.853087], [2.867407, 5.436865, 33.663273], [2.901679, 5.446694, 41.451941], [5.559561, 2.6643, 25.768777], [5.582575, 2.653365, 33.651062], [5.625167, 2.662169, 41.445426], [2.760675, 0.032105, 22.101101], [2.78301, 0.129807, 29.734984], [2.815656, 0.130135, 37.565822], [2.860107, 0.133756, 45.293081], [5.634372, 2.914723, 29.736073], [0.100488, 2.913635, 37.578033], [0.093087, 2.893728, 45.335748]]}}, "run_times": ["r²SCAN relaxation of a strained layer in the DFT code, 4 runs (20 atoms): 38 to 122 s each on 16 vCPUs (Intel Xeon).", "r²SCAN bands and permittivity of a strained layer in the DFT code, 2 runs (20 atoms): 123 to 135 s each on 16 vCPUs (Intel Xeon).", "r²SCAN, HSE06, dielectric-dependent hybrid and spin–orbit levels of a strained layer in the DFT code, 2 runs (20 atoms): 109 to 164 s each on 16 vCPUs (AMD EPYC).", "r²SCAN relaxation of the superlattice (120 atoms): 470 s on 16 vCPUs (Intel Xeon)."]}